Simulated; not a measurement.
{"formula": "Ta3WMn4", "space_group": "Pmmm", "property": "relaxed structure and formation energy", "method": {"name": "r²SCAN", "program": "dft", "known_error": "On alloys and other crystals with few anions or none in our tests, it missed measured formation enthalpies by 0.05 eV per atom and volumes by 1.5% on average. Its competing phases and elements may have used any of our builds. Put on one zero, their energies agreed within 0.13 meV per atom in nine of ten, but about one magnetic run in fifty ended in another state."}, "notes": ["A learned potential took the relaxation's first steps, and DFT finished it. No distortion of lower symmetry was looked for, except any that an order of spins or orbitals brings, so the crystal may be unstable against one.", "The values with spin–orbit coupling rest on a further run, with no atom moved. All the others leave it out.", "The hull is built from a list of measured and predicted phases of these elements, in the same method. Most of those were relaxed by a learned potential and then loosely by DFT, which in a few left the potential's cell as it was.", "In our tests the cohesive energies of 22 transition metals missed by 0.4 eV per atom on average, and a compound carries its elements' errors in proportion.", "The states at the Fermi level are averaged over about 0.1 eV.", "A label such as Ta1 counts that element's sites, in the structure's order.", "The formation energy is relative to bcc Ta, bcc W and antiferromagnetic δ-Mn (lower in r²SCAN than its usual form).", "Our list of phases has no other structure of this formula, so none was compared."], "values": {"formation_energy_eV_per_atom": -0.03, "energy_above_hull_meV_per_atom": 74, "cohesive_energy_eV_per_atom": 5.62, "band_gap_eV": 0.0, "states_at_fermi_level_per_eV_per_atom": 0.3, "unenhanced_sommerfeld_coefficient_mJ_per_K2_per_mol_of_atoms": 0.72, "density_g_per_cm3": 14.16, "volume_Å3_per_atom": 13.88, "magnetic_order": "none", "formation_energy_with_spin_orbit_eV_per_atom": -0.037, "band_gap_with_spin_orbit_eV": 0.0, "states_at_fermi_level_with_spin_orbit_per_eV_per_atom": 0.31, "dimensions_of_bonding": 3, "is_polar": false, "nearest_neighbours_Å": {"W–Mn": 2.58, "Ta–Mn": 2.61}, "neighbours": {"Ta1": "8 Mn (4 at 2.62 and 4 at 2.66 Å) and 6 Ta (2 at 3.03 and 4 at 3.04 Å)", "Ta2": "8 Mn (2 at 2.61, 4 at 2.62 and 2 at 2.63 Å), 2 W at 3.02 Å and 4 Ta (2 at 3.03 and 2 at 3.04 Å)", "W": "8 Mn (4 at 2.58 and 4 at 2.62 Å), 4 Ta at 3.02 Å and 2 W at 3.03 Å", "Mn1": "8 Ta (4 at 2.62 and 4 at 2.63 Å) and 6 Mn (2 at 3.03 and 4 at 3.06 Å)", "Mn2": "4 Ta at 2.61 Å, 4 W at 2.62 Å and 6 Mn (4 at 3.00 and 2 at 3.03 Å)", "Mn3": "2 W at 2.58 Å, 6 Ta (4 at 2.62 and 2 at 2.66 Å) and 6 Mn (2 at 3.00, 2 at 3.03 and 2 at 3.06 Å)"}, "lowest_mixture_of_other_formulas": [{"formula": "TaMn", "space_group": "Pm-3m", "share_of_atoms": 0.625, "formation_energy_eV_per_atom": -0.131, "structure_is_by_analogy": true}, {"formula": "TaW2", "space_group": "I4/mmm", "share_of_atoms": 0.188, "formation_energy_eV_per_atom": -0.119, "structure_is_from": "OQMD"}, {"formula": "Mn", "share_of_atoms": 0.188}], "energy_above_that_mixture_meV_per_atom": 74}, "structure": {"cell": {"a": 3.027, "b": 4.284, "c": 8.562}, "sites": [["Ta", "1a", 0, 0, 0], ["Ta", "2r", 0, 0.5, 0.2517], ["W", "1c", 0, 0, 0.5], ["Mn", "1f", 0.5, 0.5, 0], ["Mn", "1h", 0.5, 0.5, 0.5], ["Mn", "2s", 0.5, 0, 0.2554]], "relaxed_in": "r²SCAN", "before_relaxation": {"source": "a calculated one from the Alexandria database", "space_group": "Pmmm", "cell": {"a": 3.044, "b": 4.311, "c": 8.61}, "sites": [["Ta", "1a", 0, 0, 0], ["Ta", "2r", 0, 0.5, 0.2518], ["W", "1c", 0, 0, 0.5], ["Mn", "1f", 0.5, 0.5, 0], ["Mn", "1h", 0.5, 0.5, 0.5], ["Mn", "2s", 0.5, 0, 0.2548]]}}, "notes_on_the_results": {"notes": ["No lower state came from starting with parallel or opposed spins."]}, "run_times": {"relaxation_and_ground_state": ["The learned potential PET-OMat, first guess at the structure, which DFT may not use (8 atoms): 7 s on 4 vCPUs (Intel Xeon).", "r²SCAN single point, 18 runs: from 8 s (8 atoms, 280 k-points, light settings) to 46 s (16 atoms, 128 k-points, spin-polarised, light settings) on 4 vCPUs, summing to 6.6 min.", "r²SCAN single point, 9 runs (spin-polarised, light settings): from 9 s (16 atoms, 140 k-points) to 33 s (32 atoms, 72 k-points) on 16 vCPUs (AMD EPYC), summing to 2.6 min.", "r²SCAN relaxation, 4 runs (8 atoms): from 9 s (324 k-points, 5 steps) to 18 s (288 k-points, spin-polarised, 8 steps) on 16 vCPUs (AMD EPYC), summing to 58 s.", "r²SCAN single point, 2 runs (8 atoms, spin-polarised, light settings): 55 s (252 k-points) and 57 s (240 k-points) on 4 vCPUs.", "r²SCAN single point with band energies (8 atoms, 420 k-points, bands at 345 k-points): 8 s on 16 vCPUs (AMD EPYC).", "r²SCAN single point with density of states (8 atoms, 216 k-points, 1,728-point k-mesh for the density of states): 10 s on 16 vCPUs (AMD EPYC).", "r²SCAN+SOC single point with density of states (8 atoms, 216 k-points, 1,728-point k-mesh for the density of states): 29 s on 16 vCPUs (AMD EPYC).", "Together these used 1.7 vCPU-hours."]}}